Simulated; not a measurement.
{"formula": "ZrNCl", "space_group": "R-3m", "property": "spin–orbit splittings at the band edges", "method": {"name": "r²SCAN with spin–orbit coupling", "program": "dft", "known_error": "In our tests on 11 semiconductors with no atom heavier than tellurium, r²SCAN's split-off energies were typically 5% under the measured ones (in Carrier and Wei, arXiv:cond-mat/0403409), while its gaps are usually too narrow, and its spin splittings have had only one test against measurement (Sakano et al., arXiv:1205.3005)."}, "notes": ["The bands, and so the gap, were made self-consistent with spin–orbit coupling, with no atom moved.", "The crystal has an inversion, which with time reversal keeps every level twofold, so no band's spins are split.", "Coordinates of k are in the reciprocal axes of the conventional cell.", "The remaining notes are on the crystal's structure and ground state.", "The gap in r²SCAN+rVV10 is typically 20 to 30% too narrow, by our tests."], "caution": "The crystal's structure or ground state is in some doubt; see the notes after the results.", "values": {"r²SCAN_gap_without_the_coupling_eV": 2.06, "r²SCAN_gap_with_the_coupling_eV": 2.06, "valence_top_at": "Γ", "conduction_bottom_at": "near k = (0.33, 0.33, 0)", "valence_spin_splitting_meV": 0, "valence_spin_splitting_coefficient_α_eV_Å": 0, "conduction_spin_splitting_meV": 0, "conduction_spin_splitting_coefficient_α_eV_Å": 0}, "measured": ["Measured: band gap 3.0 eV."], "structure": {"cell": {"a": 3.605, "c": 27.67}, "sites": [["Zr", "6c", 0, 0, 0.1193], ["N", "6c", 0, 0, 0.1976], ["Cl", "6c", 0, 0, 0.3876]], "relaxed_in": "r²SCAN+rVV10", "starting_structure": "a measured one from the Crystallography Open Database"}, "ground_state": {"method": "r²SCAN+rVV10", "program": "dft", "energy_above_hull_meV_per_atom": 0, "magnetic_order": "none"}, "notes_on_the_results": {"notes": ["Without the coupling, neither edge is a threefold level that lies clear of the other bands, so no split-off energy is given.", "The remaining notes are on the crystal's structure and ground state.", "Learned potentials relaxed some other structures of this formula and put them higher, and DFT didn't calculate them, so one may still be lower."]}, "run_times": {"this_property": ["r²SCAN single point, 2 runs (6 atoms): 5 s (100 k-points) and 5 s (432 k-points) on 4 vCPUs (AMD EPYC).", "r²SCAN single point with band energies, 2 runs (6 atoms, 100 k-points): 5 s (bands at 12 k-points) and 9 s (bands at 89 k-points) on 4 vCPUs (AMD EPYC).", "r²SCAN+SOC single point with band energies (6 atoms, 100 k-points, with a search for the band edges over many further k-points): 6 s on 16 vCPUs (AMD EPYC).", "Together these used 3.2 vCPU-minutes."]}}